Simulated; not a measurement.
{"formula": "La2Cu2Ga3", "space_group": "Cmcm", "property": "electric field gradients and quadrupole couplings", "method": {"name": "r²SCAN", "program": "dft", "known_error": "In our tests on 74 crystals, 83 quadrupole couplings of various elements lay typically 10% from the measured ones, and within 25% four times in five, though small ones can be far off."}, "notes": ["The gradients are for atoms at rest. Vzz is the tensor's principal value of largest size. A coupling is the size of eQVzz/h, for the isotope's tabulated quadrupole moment Q (Stone, IAEA, INDC(NDS)-0833, 2021). A site's number counts its element's sites in the structure's order."], "caution": "Some of these results are doubtful; see the notes after them.", "values": {"sites": {"La1": {"Vzz_1e21_V_per_m2": 2.77, "asymmetry": 0.38, "isotope": "139La", "quadrupole_coupling_size_MHz": 13.8, "highest_NQR_line_MHz": 2.91}, "La2": {"Vzz_1e21_V_per_m2": 9.33, "asymmetry": 0.64, "isotope": "139La", "quadrupole_coupling_size_MHz": 46.5, "highest_NQR_line_MHz": 9.53}, "Cu": {"Vzz_1e21_V_per_m2": -3.06, "asymmetry": 0.01, "Vzz_axis": "at 30° to its shortest bond (to Cu)", "isotope": "63Cu", "quadrupole_coupling_size_MHz": 16.3, "highest_NQR_line_MHz": 8.13}, "Ga1": {"Vzz_1e21_V_per_m2": -4.95, "asymmetry": 0.34, "isotope": "69Ga", "quadrupole_coupling_size_MHz": 20.4, "highest_NQR_line_MHz": 10.4}, "Ga2": {"Vzz_1e21_V_per_m2": 1.55, "asymmetry": 0.39, "isotope": "69Ga", "quadrupole_coupling_size_MHz": 6.42, "highest_NQR_line_MHz": 3.29}}}, "structure": {"cell": {"a": 4.441, "b": 18.802, "c": 7.032}, "sites": [["La", "4c", 0, 0.0588, 0.25], ["La", "4c", 0, 0.8369, 0.25], ["Cu", "8f", 0, 0.3157, 0.5703], ["Ga", "4c", 0, 0.2244, 0.25], ["Ga", "8f", 0, 0.44, 0.0739]], "relaxed_in": "r²SCAN", "starting_structure": "a calculated one from the Alexandria database"}, "ground_state": {"method": "r²SCAN", "program": "dft", "energy_above_hull_meV_per_atom": 86, "magnetic_order": "none"}, "notes_on_the_results": {"notes": ["Among the atoms of Cu, Vzz lies along 2 different directions.", "By Löwdin's projections, Cu's d orbitals hold 9.70 electrons, and dxy + dx²−y² − (dxz + dyz)/2 − dz² is +0.01, with z along the axis of Vzz. These counts move charge from anions to cations, so they compare only between sites with like neighbours, and to about 0.03 electron. A positive imbalance makes Vzz more positive, but uneven p orbitals, which aren't counted, often outweigh it.", "At La1, La2, Ga1 and Ga2, a coarser mesh of k-points may change the gradient by up to a quarter, or by 0.04 × 10²¹ V/m² where it is small."]}, "run_times": {"this_property": ["r²SCAN single point with electric field gradients, 2 runs (14 atoms): 40 s (756 k-points) and 41 s (360 k-points) on 16 vCPUs (Intel Xeon).", "r²SCAN single point (14 atoms, 360 k-points): 45 s on 16 vCPUs (Intel Xeon).", "Together these used 34 vCPU-minutes."]}}